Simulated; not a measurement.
{"formula": "LaCu2", "space_group": "P6/mmm", "property": "relaxed structure and ground state", "method": {"name": "vdW-DF2", "program": "VASP 6.6.1", "in_general": "The crystal is relaxed with density functional theory in VASP, a plane-wave PAW code, using vdW-DF2, a nonlocal van der Waals functional, with spin. DFT starts from a learned potential's guess (PET-MAD or PET-OMat) where that lies near the starting structure, and from the starting structure too where the guess goes far. A few collinear magnetic orders are tried wherever a moment survives, and the relaxation keeps the starting symmetry unless such an order lowers it. All this is at 0 K, for perfectly ordered crystals, without zero-point energy, spin–orbit coupling or a Hubbard U. VASP gives the energies, forces and stresses, and our own optimiser moves the atoms and the cell, with the stress corrected for the finite cutoff."}, "structure": {"cell": {"a": 4.472, "c": 3.976}, "sites": [["La", "1a", 0, 0, 0], ["Cu", "2d", "1/3", "2/3", 0.5]], "relaxed_in": "vdW-DF2", "starting_structure": "a measured one from the Crystallography Open Database", "before_relaxation": {"space_group": "P6/mmm", "cell": {"a": 4.345, "c": 3.819}, "sites": [["La", "1a", 0, 0, 0], ["Cu", "2d", "1/3", "2/3", 0.5]]}}, "values": {"volume_Å3_per_atom": 22.95, "density_g_per_cm3": 6.41, "formation_energy_eV_per_atom": -0.404, "band_gap_eV": 0.0, "magnetic_order": "none"}, "measured": ["Measured at an unlisted temperature: a = 4.345 Å and c = 3.819 Å (Cirafici and Palenzona, Journal of the Less-Common Metals 53, 199, 1977; COD 1524225). The relaxed volume is 10.3% larger."], "notes_on_the_results": {"notes": ["Relaxed LaCu₂: space group P6/mmm, 3 atoms in the primitive cell, 22.95 Å³ per atom, 6.41 g/cm³", "Neighbours: La has 12 Cu at 3.26 Å and 2 La at 3.98 Å. Cu has 3 Cu at 2.58 Å and 6 La at 3.26 Å.", "Formation energy: −0.404 eV per atom, from double hcp La (space group P6_3/mmc) and fcc Cu (space group Fm-3m).", "Magnetism: no moments. No lower state came from starting with parallel spins.", "Band gap (vdW-DF2): none, so it is a metal. The density of states at the Fermi level, averaged over about 0.1 eV, is 0.75 per eV per atom."]}, "run_times": {"this_calculation": ["VASP, vdW-DF2 single point, 3 runs (3 atoms, light settings): from 19 s (392 k-points) to 35 s (392 k-points, spin-polarised) on 16 vCPUs, summing to 84 s.", "The learned potential PET-OMat, finite-difference Hessian to precondition DFT's relaxation, 2 runs (3 atoms): 10 to 13 s each on 4 vCPUs (AMD EPYC).", "VASP, vdW-DF2 relaxation, 2 runs (3 atoms, 3 steps): 77 s (392 k-points) and 2.5 min (1,872 k-points) on 16 vCPUs (Intel Xeon).", "VASP, vdW-DF2 single point with band energies (3 atoms, 810 k-points, bands at 147 k-points): 35 s on 16 vCPUs (AMD EPYC).", "Together these used 93 vCPU-minutes."]}}